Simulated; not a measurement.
{"formula": "Ti6Ge5", "space_group": "Ibam", "property": "shifts of the vibrations at Γ with pressure", "method": {"name": "harmonic modes at Γ, from force constants by perturbation theory in r²SCAN, in cells with 2% less and more volume, with the shape and atoms relaxed", "program": "The DFT code, with our own scripts for the modes and their slopes", "known_error": "In our only test on a metal, Sb, the slope was nearly twice the measured one, while in 14 insulators without moments, half of 62 measured slopes, all under 10 cm⁻¹ per GPa, were met within 0.4."}, "notes": ["A Grüneisen parameter is −d ln ν/d ln V, and a slope is that times the frequency over the bulk modulus, both at zero pressure and 0 K.", "In our tests, two codes' Grüneisen parameters differed by up to 0.15 for lines above 170 cm⁻¹, and mostly by up to 0.4 for those from 90 to 150, and none under 90 was compared. For a line near 90 cm⁻¹ that pressure softens fast, they were −5.9 and −4.4.", "In our tests on 20 non-magnetic metals in r²SCAN, 1.5 times the k-points along each axis changed the highest line's Grüneisen parameter by 3% or less in 18, and by 10 and 14% in the other two.", "The k-points can move a metal's low modes far: in our tests a denser mesh raised one by half in one metal, and made a large imaginary one real in another."], "caution": "Some of these results are doubtful; see the notes after them.", "values": {"highest_mode_slope_cm-1_per_GPa": 4.3, "highest_mode_gruneisen_parameter": 1.57, "least_gruneisen_parameter_of_modes_from_50_cm-1": 0.7, "modes": [{"frequency_cm-1": 94, "symmetry": "B1g", "allowed_in": "Raman", "gruneisen_parameter": 2.2, "slope_cm-1_per_GPa": 1.5, "kinetic_energy_and_motion": "Ge 52%, Ti 48%"}, {"frequency_cm-1": 96, "symmetry": "B3g", "allowed_in": "Raman", "gruneisen_parameter": 0.7, "slope_cm-1_per_GPa": 0.5, "kinetic_energy_and_motion": "Ge 68%, Ti 32%; stretches Ge–Ge"}, {"frequency_cm-1": 114, "symmetry": "B3u", "allowed_in": "infrared", "gruneisen_parameter": 0.9, "slope_cm-1_per_GPa": 0.8, "kinetic_energy_and_motion": "Ge 56%, Ti 44%"}, {"frequency_cm-1": 115, "symmetry": "B1u", "allowed_in": "infrared", "gruneisen_parameter": 1.4, "slope_cm-1_per_GPa": 1.2, "kinetic_energy_and_motion": "Ge 76%, Ti 24%"}, {"frequency_cm-1": 116, "symmetry": "Ag", "allowed_in": "Raman", "gruneisen_parameter": 2.1, "slope_cm-1_per_GPa": 1.8, "kinetic_energy_and_motion": "Ti 53%, Ge 47%"}, {"frequency_cm-1": 117, "symmetry": "B3g", "allowed_in": "Raman", "gruneisen_parameter": 0.9, "slope_cm-1_per_GPa": 0.8, "kinetic_energy_and_motion": "Ge 73%, Ti 27%"}, {"frequency_cm-1": 117, "symmetry": "B2g", "allowed_in": "Raman", "gruneisen_parameter": 1.3, "slope_cm-1_per_GPa": 1.1, "kinetic_energy_and_motion": "Ge 83%, Ti 17%; stretches Ge–Ge"}, {"frequency_cm-1": 119, "symmetry": "B2u", "allowed_in": "infrared", "gruneisen_parameter": 1.6, "slope_cm-1_per_GPa": 1.4, "kinetic_energy_and_motion": "Ge 65%, Ti 35%"}, {"frequency_cm-1": 123, "symmetry": "Au", "allowed_in": "neither Raman nor infrared", "gruneisen_parameter": 1.9, "slope_cm-1_per_GPa": 1.7, "kinetic_energy_and_motion": "Ge 57%, Ti 43%"}, {"frequency_cm-1": 127, "symmetry": "B2g", "allowed_in": "Raman", "gruneisen_parameter": 1.7, "slope_cm-1_per_GPa": 1.6, "kinetic_energy_and_motion": "Ge 67%, Ti 33%"}, {"frequency_cm-1": 127, "symmetry": "B1u", "allowed_in": "infrared", "gruneisen_parameter": 1.9, "slope_cm-1_per_GPa": 1.7, "kinetic_energy_and_motion": "Ge 77%, Ti 23%"}, {"frequency_cm-1": 130, "symmetry": "B3u", "allowed_in": "infrared", "gruneisen_parameter": 1.2, "slope_cm-1_per_GPa": 1.2, "kinetic_energy_and_motion": "Ge 62%, Ti 38%"}, {"frequency_cm-1": 134, "symmetry": "B1g", "allowed_in": "Raman", "gruneisen_parameter": 1.9, "slope_cm-1_per_GPa": 1.8, "kinetic_energy_and_motion": "Ge 54%, Ti 46%"}, {"frequency_cm-1": 135, "symmetry": "Au", "allowed_in": "neither Raman nor infrared", "gruneisen_parameter": 1.0, "slope_cm-1_per_GPa": 1.0, "kinetic_energy_and_motion": "Ge 84%, Ti 16%; stretches Ge–Ge"}, {"frequency_cm-1": 139, "symmetry": "Ag", "allowed_in": "Raman", "gruneisen_parameter": 2.0, "slope_cm-1_per_GPa": 2.0, "kinetic_energy_and_motion": "Ge 60%, Ti 40%; stretches Ge–Ge and Ti–Ge"}, {"frequency_cm-1": 140, "symmetry": "B2u", "allowed_in": "infrared", "gruneisen_parameter": 1.7, "slope_cm-1_per_GPa": 1.7, "kinetic_energy_and_motion": "Ge 64%, Ti 36%"}, {"frequency_cm-1": 140, "symmetry": "B1g", "allowed_in": "Raman", "gruneisen_parameter": 2.7, "slope_cm-1_per_GPa": 2.7, "kinetic_energy_and_motion": "Ti 66%, Ge 34%"}, {"frequency_cm-1": 141, "symmetry": "Ag", "allowed_in": "Raman", "gruneisen_parameter": 3.0, "slope_cm-1_per_GPa": 3.1, "kinetic_energy_and_motion": "Ti 71%, Ge 29%"}, {"frequency_cm-1": 151, "symmetry": "B3u", "allowed_in": "infrared", "gruneisen_parameter": 2.2, "slope_cm-1_per_GPa": 2.4, "kinetic_energy_and_motion": "Ti 60%, Ge 40%"}, {"frequency_cm-1": 154, "symmetry": "B3g", "allowed_in": "Raman", "gruneisen_parameter": 2.5, "slope_cm-1_per_GPa": 2.8, "kinetic_energy_and_motion": "Ti 56%, Ge 44%"}, {"frequency_cm-1": 158, "symmetry": "B2g", "allowed_in": "Raman", "gruneisen_parameter": 1.5, "slope_cm-1_per_GPa": 1.8, "kinetic_energy_and_motion": "Ge 97%; stretches Ge–Ge and Ti–Ge"}, {"frequency_cm-1": 163, "symmetry": "B2u", "allowed_in": "infrared", "gruneisen_parameter": 1.3, "slope_cm-1_per_GPa": 1.6, "kinetic_energy_and_motion": "Ge 85%, Ti 15%"}, {"frequency_cm-1": 166, "symmetry": "B3g", "allowed_in": "Raman", "gruneisen_parameter": 2.2, "slope_cm-1_per_GPa": 2.7, "kinetic_energy_and_motion": "Ti 75%, Ge 25%; stretches Ti–Ge"}, {"frequency_cm-1": 168, "symmetry": "Au", "allowed_in": "neither Raman nor infrared", "gruneisen_parameter": 2.8, "slope_cm-1_per_GPa": 3.4, "kinetic_energy_and_motion": "Ti 60%, Ge 40%; stretches Ti–Ge"}, {"frequency_cm-1": 172, "symmetry": "B1u", "allowed_in": "infrared", "gruneisen_parameter": 2.23, "slope_cm-1_per_GPa": 2.8, "kinetic_energy_and_motion": "Ti 58%, Ge 42%; stretches Ti–Ge"}, {"frequency_cm-1": 173, "symmetry": "B2g", "allowed_in": "Raman", "gruneisen_parameter": 2.46, "slope_cm-1_per_GPa": 3.1, "kinetic_energy_and_motion": "Ti 76%, Ge 24%; stretches Ti–Ge"}, {"frequency_cm-1": 177, "symmetry": "B3u", "allowed_in": "infrared", "gruneisen_parameter": 1.74, "slope_cm-1_per_GPa": 2.2, "kinetic_energy_and_motion": "Ge 56%, Ti 44%"}, {"frequency_cm-1": 180, "symmetry": "B2u", "allowed_in": "infrared", "gruneisen_parameter": 2.4, "slope_cm-1_per_GPa": 3.1, "kinetic_energy_and_motion": "Ti 57%, Ge 43%; stretches Ti–Ge"}, {"frequency_cm-1": 181, "symmetry": "Ag", "allowed_in": "Raman", "gruneisen_parameter": 1.51, "slope_cm-1_per_GPa": 2.0, "kinetic_energy_and_motion": "Ge 89%"}, {"frequency_cm-1": 182, "symmetry": "B1g", "allowed_in": "Raman", "gruneisen_parameter": 1.33, "slope_cm-1_per_GPa": 1.8, "kinetic_energy_and_motion": "Ge 69%, Ti 31%"}, {"frequency_cm-1": 210, "symmetry": "B3g", "allowed_in": "Raman", "gruneisen_parameter": 1.61, "slope_cm-1_per_GPa": 2.5, "kinetic_energy_and_motion": "Ti 86%"}, {"frequency_cm-1": 212, "symmetry": "B1u", "allowed_in": "infrared", "gruneisen_parameter": 2.04, "slope_cm-1_per_GPa": 3.1, "kinetic_energy_and_motion": "Ti 75%, Ge 25%; stretches Ti–Ge"}, {"frequency_cm-1": 212, "symmetry": "Au", "allowed_in": "neither Raman nor infrared", "gruneisen_parameter": 2.3, "slope_cm-1_per_GPa": 3.5, "kinetic_energy_and_motion": "Ti 86%; stretches Ti–Ge"}, {"frequency_cm-1": 216, "symmetry": "B1g", "allowed_in": "Raman", "gruneisen_parameter": 1.88, "slope_cm-1_per_GPa": 3.0, "kinetic_energy_and_motion": "Ge 67%, Ti 33%"}, {"frequency_cm-1": 217, "symmetry": "B1u", "allowed_in": "infrared", "gruneisen_parameter": 1.69, "slope_cm-1_per_GPa": 2.7, "kinetic_energy_and_motion": "Ti 81%, Ge 19%"}, {"frequency_cm-1": 218, "symmetry": "B2g", "allowed_in": "Raman", "gruneisen_parameter": 2.19, "slope_cm-1_per_GPa": 3.5, "kinetic_energy_and_motion": "Ti 81%, Ge 19%; stretches Ti–Ge"}, {"frequency_cm-1": 225, "symmetry": "B3u", "allowed_in": "infrared", "gruneisen_parameter": 1.23, "slope_cm-1_per_GPa": 2.0, "kinetic_energy_and_motion": "Ge 80%, Ti 20%"}, {"frequency_cm-1": 231, "symmetry": "B1g", "allowed_in": "Raman", "gruneisen_parameter": 1.59, "slope_cm-1_per_GPa": 2.7, "kinetic_energy_and_motion": "Ge 67%, Ti 33%"}, {"frequency_cm-1": 232, "symmetry": "Ag", "allowed_in": "Raman", "gruneisen_parameter": 1.62, "slope_cm-1_per_GPa": 2.7, "kinetic_energy_and_motion": "Ge 62%, Ti 38%"}, {"frequency_cm-1": 235, "symmetry": "B2u", "allowed_in": "infrared", "gruneisen_parameter": 1.37, "slope_cm-1_per_GPa": 2.3, "kinetic_energy_and_motion": "Ge 81%, Ti 19%"}, {"frequency_cm-1": 241, "symmetry": "B3g", "allowed_in": "Raman", "gruneisen_parameter": 1.73, "slope_cm-1_per_GPa": 3.0, "kinetic_energy_and_motion": "Ge 59%, Ti 41%; stretches Ti–Ge"}, {"frequency_cm-1": 248, "symmetry": "B1g", "allowed_in": "Raman", "gruneisen_parameter": 1.76, "slope_cm-1_per_GPa": 3.2, "kinetic_energy_and_motion": "Ti 67%, Ge 33%"}, {"frequency_cm-1": 250, "symmetry": "B2u", "allowed_in": "infrared", "gruneisen_parameter": 1.61, "slope_cm-1_per_GPa": 2.9, "kinetic_energy_and_motion": "Ti 63%, Ge 37%; stretches Ti–Ge"}, {"frequency_cm-1": 251, "symmetry": "B3u", "allowed_in": "infrared", "gruneisen_parameter": 1.56, "slope_cm-1_per_GPa": 2.9, "kinetic_energy_and_motion": "Ti 68%, Ge 32%; stretches Ti–Ge"}, {"frequency_cm-1": 256, "symmetry": "Ag", "allowed_in": "Raman", "gruneisen_parameter": 1.5, "slope_cm-1_per_GPa": 2.8, "kinetic_energy_and_motion": "Ti 55%, Ge 45%; stretches Ti–Ge"}, {"frequency_cm-1": 256, "symmetry": "B1g", "allowed_in": "Raman", "gruneisen_parameter": 1.53, "slope_cm-1_per_GPa": 2.9, "kinetic_energy_and_motion": "Ge 55%, Ti 45%; stretches Ti–Ge"}, {"frequency_cm-1": 263, "symmetry": "B1u", "allowed_in": "infrared", "gruneisen_parameter": 1.47, "slope_cm-1_per_GPa": 2.8, "kinetic_energy_and_motion": "Ti 95%"}, {"frequency_cm-1": 276, "symmetry": "B2u", "allowed_in": "infrared", "gruneisen_parameter": 1.71, "slope_cm-1_per_GPa": 3.4, "kinetic_energy_and_motion": "Ti 78%, Ge 22%; stretches Ti–Ge"}, {"frequency_cm-1": 276, "symmetry": "B3g", "allowed_in": "Raman", "gruneisen_parameter": 1.47, "slope_cm-1_per_GPa": 2.9, "kinetic_energy_and_motion": "Ti 83%, Ge 17%; stretches Ti–Ge"}, {"frequency_cm-1": 278, "symmetry": "B3u", "allowed_in": "infrared", "gruneisen_parameter": 1.76, "slope_cm-1_per_GPa": 3.5, "kinetic_energy_and_motion": "Ti 61%, Ge 39%; stretches Ti–Ge"}, {"frequency_cm-1": 279, "symmetry": "B2g", "allowed_in": "Raman", "gruneisen_parameter": 1.42, "slope_cm-1_per_GPa": 2.9, "kinetic_energy_and_motion": "Ti 90%; stretches Ti–Ge"}, {"frequency_cm-1": 283, "symmetry": "Ag", "allowed_in": "Raman", "gruneisen_parameter": 1.48, "slope_cm-1_per_GPa": 3.0, "kinetic_energy_and_motion": "Ti 86%; stretches Ti–Ge"}, {"frequency_cm-1": 295, "symmetry": "B2u", "allowed_in": "infrared", "gruneisen_parameter": 1.51, "slope_cm-1_per_GPa": 3.2, "kinetic_energy_and_motion": "Ti 88%; stretches Ti–Ge"}, {"frequency_cm-1": 296, "symmetry": "Au", "allowed_in": "neither Raman nor infrared", "gruneisen_parameter": 1.27, "slope_cm-1_per_GPa": 2.7, "kinetic_energy_and_motion": "Ti 94%"}, {"frequency_cm-1": 296, "symmetry": "Ag", "allowed_in": "Raman", "gruneisen_parameter": 1.5, "slope_cm-1_per_GPa": 3.2, "kinetic_energy_and_motion": "Ti 86%; stretches Ti–Ge"}, {"frequency_cm-1": 299, "symmetry": "B3u", "allowed_in": "infrared", "gruneisen_parameter": 1.75, "slope_cm-1_per_GPa": 3.8, "kinetic_energy_and_motion": "Ti 60%, Ge 40%; stretches Ti–Ge"}, {"frequency_cm-1": 302, "symmetry": "B1g", "allowed_in": "Raman", "gruneisen_parameter": 1.72, "slope_cm-1_per_GPa": 3.8, "kinetic_energy_and_motion": "Ti 64%, Ge 36%; stretches Ti–Ge"}, {"frequency_cm-1": 324, "symmetry": "B3u", "allowed_in": "infrared", "gruneisen_parameter": 1.56, "slope_cm-1_per_GPa": 3.7, "kinetic_energy_and_motion": "Ti 76%, Ge 24%; stretches Ti–Ge"}, {"frequency_cm-1": 334, "symmetry": "B1g", "allowed_in": "Raman", "gruneisen_parameter": 1.45, "slope_cm-1_per_GPa": 3.5, "kinetic_energy_and_motion": "Ti 85%, Ge 15%"}, {"frequency_cm-1": 347, "symmetry": "B2u", "allowed_in": "infrared", "gruneisen_parameter": 1.51, "slope_cm-1_per_GPa": 3.8, "kinetic_energy_and_motion": "Ti 65%, Ge 35%; stretches Ti–Ge"}, {"frequency_cm-1": 347, "symmetry": "Ag", "allowed_in": "Raman", "gruneisen_parameter": 1.53, "slope_cm-1_per_GPa": 3.8, "kinetic_energy_and_motion": "Ti 61%, Ge 39%; stretches Ti–Ge"}, {"frequency_cm-1": 373, "symmetry": "B3u", "allowed_in": "infrared", "gruneisen_parameter": 1.58, "slope_cm-1_per_GPa": 4.3, "kinetic_energy_and_motion": "Ti 86%; stretches Ti–Ge"}, {"frequency_cm-1": 379, "symmetry": "B1g", "allowed_in": "Raman", "gruneisen_parameter": 1.57, "slope_cm-1_per_GPa": 4.3, "kinetic_energy_and_motion": "Ti 84%, Ge 16%; stretches Ti–Ge"}], "bulk_modulus_GPa": 138, "percent_change_of_axes_for_1_percent_of_volume": {"a": 0.31, "b": 0.29, "c": 0.4}}, "structure": {"cell": {"a": 7.933, "b": 16.88, "c": 5.21}, "sites": [["Ti", "8g", 0, 0.3086, 0.25], ["Ti", "8j", 0.1132, 0.142, 0], ["Ti", "8j", 0.242, 0.4372, 0], ["Ge", "4a", 0, 0, 0.25], ["Ge", "8j", 0.0974, 0.5678, 0], ["Ge", "8j", 0.2005, 0.7892, 0]], "relaxed_in": "r²SCAN", "starting_structure": "a measured one from the Crystallography Open Database"}, "ground_state": {"method": "r²SCAN", "program": "dft", "energy_above_hull_meV_per_atom": 15, "magnetic_order": "none"}, "notes_on_the_results": {"notes": ["If it's really a metal, free electrons largely hide the infrared lines.", "A separate calculation of its harmonic spectrum, by frozen waves, found no imaginary mode at its own wavevectors."]}, "run_times": {"this_property": ["r²SCAN relaxation in a fixed cell, 6 runs (22 atoms, 320 k-points): from 31 s to 53 s (both of those: 4 steps) on 16 vCPUs (AMD EPYC), summing to 4.1 min.", "r²SCAN DFPT Γ-point phonons with their ground state, 3 runs (22 atoms, 320 k-points): 2.2 to 3.4 h each on 16 vCPUs (AMD EPYC), summing to 8.2 h.", "Together these used 132 vCPU-hours."]}}